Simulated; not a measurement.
{"formula": "TiPdZn", "space_group": "I4mm", "property": "magnetic moments under pressure", "method": {"name": "r²SCAN, from cells of slightly less and more volume with the shape and atoms relaxed, at 0 K", "program": "dft", "known_error": "In our tests of r²SCAN on three strongly magnetic metals, the net moment's fall with pressure was within 12% of the measured one in two of them, but three times too small in YFe₂, and in 29 crystals whose d ln m/d ln V was 1 or more, another meta-GGA found no magnetic order in half, and typically differed by a factor of two in the rest."}, "notes": ["The remaining notes are on the crystal's structure and ground state.", "r²SCAN can give a metal moments that are too large, or that the real one lacks, and can choose the wrong order."], "caution": "The crystal's structure or ground state is in some doubt; see the notes after the results.", "values": {"log_moment_slope_with_log_volume": 2.3, "hydrostatic_bulk_modulus_GPa": 147}, "structure": {"cell": {"a": 3.254, "c": 8.454}, "sites": [["Ti", "2a", 0, 0, 0], ["Pd", "2a", 0, 0, 0.3283], ["Zn", "2a", 0, 0, 0.6689]], "relaxed_in": "r²SCAN", "starting_structure": "a calculated one from the Open Quantum Materials Database"}, "ground_state": {"method": "r²SCAN", "program": "dft", "energy_above_hull_meV_per_atom": 28, "magnetic_order": "antiferromagnetic"}, "notes_on_the_results": {"notes": ["With 2% less and more volume (steps of 0.02 in ln V), and the shape and atoms relaxed, in the same magnetic order, the pressure changes by +3.08 and −2.80 GPa, which is a bulk modulus of 147 GPa. Each 1% of volume changes a by 0.36% and c by 0.29%.", "The integral of the spin density's size, which is 0.26 μB per atom, changes by −4.53% when squeezed and by +4.68% when stretched, so d ln m/d ln V is 2.30.", "The remaining notes are on the crystal's structure and ground state.", "The crystal lies 28 meV per atom above another structure of this formula, one built by analogy with a form of TiPtAl, in space group P6_3/mmc."]}, "run_times": {"this_property": ["r²SCAN relaxation in a fixed cell, 7 runs (6 atoms, 968 k-points, spin-polarised): from 7 s to 16 s (both of those: 2 steps) on 16 vCPUs, summing to 85 s."]}}